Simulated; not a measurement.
{"formula": "ScNiGe", "space_group": "Pnma", "property": "vacancy", "of": {"defect": "Ge vacancy", "charge": 0}, "method": {"name": "r²SCAN supercell, relaxed in a fixed cell", "program": "dft", "known_error": "In 25 pure metals the vacancy's energy was 0.3 eV from the measured one on average and up to 1.1 eV off; no alloy or metallic compound was checked, and of magnetic compounds only two oxides, whose O vacancies were 0.3 and 0.9 eV too high."}, "notes": ["It is in a supercell of 48 atoms that repeats every 9.6 Å.", "In the compound the chemical potential of Ge is at most its element's, and wherever it is lower, the vacancy costs less by as much."], "caution": "The crystal's structure or ground state is in some doubt; see the notes after the results.", "values": {"formation_energy_with_its_atom_put_in_its_element_eV": 3.35, "the_same_with_no_atom_moved_eV": 3.46, "element_as": "Ge (space group Fd-3m)", "change_of_net_moment_muB": 0.0}, "structure": {"cell": {"a": 6.464, "b": 4.064, "c": 7.034}, "sites": [["Sc", "4c", 0.0063, 0.25, 0.2078], ["Ni", "4c", 0.3126, 0.25, 0.9207], ["Ge", "4c", 0.2044, 0.25, 0.5927]], "relaxed_in": "r²SCAN", "starting_structure": "a calculated one from the Materials Project"}, "ground_state": {"method": "r²SCAN", "program": "dft", "energy_above_hull_meV_per_atom": 0, "magnetic_order": "none"}, "notes_on_the_results": {"notes": ["Relaxing moves the nearest atoms: 4 Ni by between 0.03 Å inwards and 0.17 Å outwards; 2 Sc by 0.12 Å inwards.", "A learned potential (PET-OMat) gave DFT its first guess, and found no other low minimum by pushing the atoms around this vacancy.", "The remaining notes are on the crystal's structure and ground state.", "Learned potentials relaxed some other structures of this formula and put them higher, and DFT didn't calculate them, so one may still be lower."]}, "run_times": {"this_property": ["The learned potential PET-OMat, relaxations of a supercell with a vacancy (47 atoms, 1 defect position): 25 s on 16 vCPUs (Intel Xeon).", "r²SCAN relaxation in a fixed cell, 2 runs (3×3×3 k-mesh): 58 s (47 atoms, 5 steps) and 60 s (48 atoms, 4 steps) on 16 vCPUs.", "r²SCAN single point, 3 runs (47 atoms): from 41 s (3×3×3 k-mesh, spin-polarised) to 3.7 min (6×6×6 k-mesh) on 16 vCPUs, summing to 6.1 min.", "r²SCAN single point, 3 runs: from 38 s (12 atoms, 864 k-points) to 48 s (47 atoms, 3×3×3 k-mesh) on 4 vCPUs, summing to 2.1 min.", "Together these used 2.4 vCPU-hours.", "Its runs, timed or not, include those on the perfect crystal, but not any shared ones behind its element's energy."]}}